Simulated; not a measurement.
{"formula": "Mo2Ga2C", "space_group": "P6_3/mmc", "property": "lattice thermal conductivity", "of": {"temperature_K": 600}, "method": {"name": "the phonons' Boltzmann equation with three-phonon, four-phonon and isotope scattering but none by electrons, and wave-like tunnelling between branches, on forces from r²SCAN", "program": "The DFT code, phono3py 4.13 and FourPhonon 1.3, with our own scripts for the force constants", "known_error": "In our test on six metals, against the lattice's part in published calculations that have the electrons' scattering, three came within 15% and three were about 2 to 4 times too high, and four carbides and nitrides that we checked for their high values were 4 to 9 times too high."}, "notes": ["The crystal is taken as perfectly ordered, and any mixing of its elements on one kind of site, as in a solid solution, would usually lower the conductivity, and greatly if their masses differ widely.", "The conductivity is a mean over directions, for the perfect lattice as it is at 0 K, whether or not that survives to this temperature.", "The force constants were fitted to the forces in 68 randomly displaced supercells, without the long-range forces of Born charges, which need a gap.", "In r²SCAN the crystal has no gap, or one of under 0.1 eV. Heat that electrons carry, which is most of a good metal's, is left out, and so is their scattering of phonons. In our test, InAs, InSb and black phosphorus, whose calculated gaps are under 0.1 eV, came within 13% of their measured conductivities. Cu, TiC and θ-TaN came within 15% of the lattice's part in published calculations that have that scattering, but W was 4 times as high. Al was about 2 to 3.5 times as high as published even without it. TiN, HfN, TaC and NbC, which were checked for their high values, were 4 to 9 times as high as published lattice parts.", "The strongest bonds set the cubic forces' share, which says little of a loosely held atom.", "The carriers' medians are weighted by the heat that each mode carries, and that of the free path needn't be the product of the other two. These medians follow whichever modes still carry the heat, so more scattering can raise them.", "Branches are counted from the lowest at each wavevector.", "The phonons' mesh has 867 wavevectors, and a listed mode's share of the heat is that of all its equivalent wavevectors together. The modes nearest Γ also stand for the longer waves that the mesh misses, so their shares, and those of the lowest frequencies, depend on the mesh. The four-phonon rates are sampled at random, so the lifetime and share of a mode that is scattered mostly that way can be far off.", "Tunnelling between branches is in the conductivity, and is left out of the shares of the heat and of the medians. Tunnelling isn't calculated again for any figure in grains, with one isotope or without four-phonon scattering.", "The grains' walls are taken to scatter every phonon.", "The heat capacity and the diffusivity too are the vibrations' alone.", "The supercells' electrons are smeared by 0.2 eV, which weakens any anomaly that comes from the Fermi surface.", "Wavevectors q are in the reciprocal axes of the conventional cell."], "structure": {"cell": {"a": 3.048, "c": 17.96}, "sites": [["Mo", "4f", "1/3", "2/3", 0.0652], ["Ga", "4f", "1/3", "2/3", 0.6817], ["C", "2a", 0, 0, 0]], "relaxed_in": "r²SCAN", "starting_structure": "a calculated one from the Materials Cloud three-dimensional crystals database, as copied in the data set Massive Atomic Diversity"}, "values": {"conductivity_W_per_m_K": 4.0, "conductivity_by_axis_W_per_m_K": {"a": 4.3, "b": 4.3, "c": 3.3}, "isotopically_pure_conductivity_W_per_m_K": 4.1, "conductivity_in_100_nm_grains_W_per_m_K": 3.1, "lattice_thermal_diffusivity_mm2_per_s": 1.5, "isochoric_heat_capacity_MJ_per_m3_K": 2.74, "heat_carriers": {"median_free_path_nm": 9.1, "median_speed_km_per_s": 2.6, "median_lifetime_ps": 3.8, "percent_of_heat_capacity_that_carries_half_the_heat": 1.8}, "frequency_below_which_heat_is_carried_cm-1": {"50%": 79, "90%": 215}, "percent_of_heat_by_frequency_cm-1": {"0 to 50": 32, "50 to 100": 27, "100 to 150": 18, "150 to 200": 10, "200 to 250": 7, "250 to 300": 2, "over 300": 4}, "percent_of_heat_by_branch": {"1": 14, "2": 14, "3": 8, "4": 7, "5": 14, "6": 4, "7 to 30": 40}, "modes_that_carry_the_most_heat": [{"branch": 5, "at": "q = (1/17, 0, 1/3)", "equivalent_wavevectors": 12, "frequency_cm-1": 56, "speed_km_per_s": 5.5, "lifetime_ps": 11, "percent_of_heat": 5.3}, {"branch": 1, "at": "q = (1/17, 0, 1/3)", "equivalent_wavevectors": 12, "frequency_cm-1": 30, "speed_km_per_s": 3.2, "lifetime_ps": 27, "percent_of_heat": 4.3}, {"branch": 3, "at": "q = (1/17, 0, 0)", "equivalent_wavevectors": 6, "frequency_cm-1": 38, "speed_km_per_s": 5.0, "lifetime_ps": 17, "percent_of_heat": 4.1}, {"branch": 2, "at": "q = (1/17, 0, 1/3)", "equivalent_wavevectors": 12, "frequency_cm-1": 31, "speed_km_per_s": 3.1, "lifetime_ps": 21, "percent_of_heat": 3.2}, {"branch": 5, "at": "q = (0, 0, 1/3)", "equivalent_wavevectors": 2, "frequency_cm-1": 42, "speed_km_per_s": 6.7, "lifetime_ps": 23, "percent_of_heat": 3.2}, {"branch": 1, "at": "q = (1/17, 0, 0)", "equivalent_wavevectors": 6, "frequency_cm-1": 24, "speed_km_per_s": 3.1, "lifetime_ps": 35, "percent_of_heat": 3.2}, {"branch": 2, "at": "q = (1/17, 0, 0)", "equivalent_wavevectors": 6, "frequency_cm-1": 25, "speed_km_per_s": 3.2, "lifetime_ps": 25, "percent_of_heat": 2.6}, {"branch": 2, "at": "q = (0, 0, 1/3)", "equivalent_wavevectors": 2, "frequency_cm-1": 20, "speed_km_per_s": 3.1, "lifetime_ps": 76, "percent_of_heat": 2.3}], "heat_capacity_weighted_anharmonic_linewidth_percent_of_frequency": 2.7, "cubic_forces_at_classical_thermal_displacements_percent_of_harmonic": 22, "four_phonon_percent_of_heat_carrying_phonons_scattering": 16, "tunnelling_percent_of_conductivity": 4}, "ground_state": {"method": "r²SCAN", "program": "dft", "energy_above_hull_meV_per_atom": 22, "magnetic_order": "none"}, "notes_on_the_results": {"notes": ["The conductivity would be 27% higher without four-phonon scattering, and 2% lower in the relaxation-time approximation.", "Our own correction for the longest sound waves, which phono3py's mesh samples poorly, gives 12% of the conductivity.", "A separate calculation of its harmonic spectrum, by frozen waves, found no imaginary mode at its own wavevectors."]}, "run_times": {"this_property": ["Drawing of randomly displaced supercells: 1 s on 4 vCPUs (AMD EPYC).", "r²SCAN single point, 72 runs: from 14 s (30 atoms, 50 k-points) to 74 s (50 atoms, 70 k-points) on 16 vCPUs (AMD EPYC), summing to 35 min.", "phono3py and FourPhonon, phonon Boltzmann transport with three-phonon scattering and randomly sampled four-phonon processes, after a fit of force constants to given forces (10 atoms, 867 three-phonon q-points): 4.0 min on 16 vCPUs (AMD EPYC).", "Together these used 10 vCPU-hours."]}}